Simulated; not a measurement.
{"title": "On β-ZrF₄(-111), GaCl₃ hands one Cl to one Zr atom, and leaves with one of the surface's halogen atoms", "sort": "barrier of a ligand exchange", "process": "A model of a step in thermal atomic layer etching. Materials and reagents are varied systematically, so this pair needn't be a known or workable etch.", "equation": "F* + GaCl₃ → Cl* + GaFCl₂", "notation": "A star marks what is bound to the surface. Each gas is the one written molecule, though some would condense or form dimers, as those of Al and Ga do strongly.", "surface": "β-ZrF₄(-111). The reacting atom is one of the top Zr atoms, chosen for its low coordination. It starts with 6 F as neighbours, of which 1 F is terminal. Only paths that hand the ligand to that atom were searched.", "series": [{"series": "On fluorides and fluorinated surfaces, GaCl₃ hands one Cl to a metal atom, and leaves with one of the surface's halogen atoms", "what_changes": "the surface", "here": "β-ZrF₄(-111)"}, {"series": "On surfaces of ZrF₄, GaCl₃ hands one Cl to a metal atom, and leaves with one of the surface's halogen atoms", "what_changes": "the face or the site", "here": "β-ZrF₄(-111)"}, {"series": "On β-ZrF₄(-111), a reagent hands one Cl to one Zr atom, and leaves with one of the surface's halogen atoms", "what_changes": "the reagent", "here": "GaCl₃"}, {"series": "On β-ZrF₄(-111), MCl₃ hands one Cl to one Zr atom, and leaves with one of the surface's halogen atoms", "what_changes": "the central atom M", "here": "Ga"}, {"series": "On β-ZrF₄(-111), GaL₃ hands one L to one Zr atom, and leaves with one of the surface's halogen atoms", "what_changes": "the ligand L", "here": "Cl"}], "method": {"slab": "The slab was cut from the crystal, at r²SCAN+rVV10's lattice, as a stoichiometric and nonpolar one whose ending the learned potential PET-MAD chose. Both its sides were relaxed in r²SCAN+rVV10 before its lowest atoms were held. For this record DFT relaxed all but the 40 held atoms of the slab's 135 (Zr₂₇F₁₀₈), in a periodic cell of 12.59 by 15.35 Å at 112° (1.80 nm²) that is 27.5 Å high.", "dft": "Plane-wave PAW DFT, with a cutoff of 570 eV (around which the plane waves fade out), the Γ point alone, Gaussian smearing of 0.02 eV and a dipole correction. Each gas is one molecule in a box, at the same cutoff. Structures were converged on r²SCAN+rVV10's own forces, to 0.03 eV/Å unless a doubt says otherwise, by our optimiser, in which a learned potential only chooses the next point. Each energy is then a single point with a search for lower electronic states, magnetic ones included. The values in HSE06-D3(BJ), rev-vdW-DF2, RPBE and ωB97M-V are such single points on r²SCAN+rVV10's structures, and not those methods' own minima or saddles. RPBE has no dispersion term, so can put a state that dispersion binds, as it does a large adsorbed molecule, far too high.", "search": "Paths were searched with the potential PET-MAD (PET-MAD-S 1.6, learned from r²SCAN without spin), with D3(BJ) added. From 45 choices of reacting atoms it relaxed 220 poses with the bonds half made, tried to climb from 44 of them to saddles, and drove the bonds from 20 other starts, and found 28 paths, repeats included. The choices were of these sorts: Ga goes to a terminal F of the same Zr atom; Ga goes to a terminal F that isn't bonded to that Zr atom; Ga goes to a bridging F of the same Zr atom. 6 of the lowest paths were then tried in DFT. The record gives one that runs downhill from the gas if there is one, and otherwise the lowest, preferring those without side reactions. Each saddle has a negative curvature in DFT, and was followed down on both sides. A lower path, or another reaction altogether, may exist. Any barrier between the gas and the path's start wasn't searched for in DFT. Where a path's products lie above its saddle, it was ranked mostly by their energy in the potential. The potential also searched for deeper bound states, from about 30 starts in which the ligand had already passed. In r²SCAN+rVV10, none had a rise to the products over 0.1 eV above the path's largest.", "zero_point_terms": "They are harmonic, from the vibrations of 11 atoms at and around the reacting bonds, with all the others held.", "warnings": "The optimiser's points go through the program's interface for dynamics, which can warn of a trajectory's energy whenever the search jumps to an unrelated structure. A real change of electronic state at a given structure shows against its single point, and is then listed as a doubt."}, "known_errors": ["This sort missed our check against the temperatures at which chlorosilanes begin to exchange Cl for F on fluoride powders, which tests only an order. Over 14 cases, the path's highest point over the free reagent in r²SCAN+rVV10 put 16 of 22 like pairs (73%) in the measured order, where the mark was 75% and chance gives 50%. No other reagent or sort of surface was tested. Si(CH₃)₄, which doesn't react, lay above SiCl₄ on 5 of the 5 fluorides that have both values, where the mark was 5 of 6. No single step's measured barrier was found.", "A search with twice the effort and another seed led DFT to a highest saddle or a product over 0.1 eV lower in 8 of 28 repeated cases (by up to 1.19 eV), and to another sort of outcome in 3. On bare oxides alone, it found a lower one in 4 of 7. A finer k-mesh changed 14 cases' energies by 0.003 eV on average (0.4% of their mean size), and by at most 0.01.", "Molecules and crystals passed our check of the changes between like cases, against measured or tabulated enthalpies, which include the vibrations that these energies lack. r²SCAN+rVV10's mean errors, with their shares of the enthalpies' mean size, were 0.17 eV (5%) for 19 sublimations of halides, 0.10 eV (9%) for 13 gaseous dimers and adducts, 0.31 eV (33%) for 9 gas reactions that each exchange two to four F for Cl (half of it from InF₃ alone) and 0.33 eV (35%) for 4 reactions that form gaseous acetylacetonates. In the first two groups its values mostly lie above the enthalpies. On r²SCAN+rVV10's structures the four shares were 4, 8, 50 and 52% in HSE06-D3(BJ); 11, 10, 39 and 46% in rev-vdW-DF2; 43, 42, 41 and 53% in RPBE; 4, 5, 35 and 24% in ωB97M-V.", "Energies are electronic ones, extrapolated to no smearing, with no zero-point, thermal or entropy terms and no spin–orbit coupling. They hold for this slab and coverage, and the slab's size wasn't varied for this case."], "doubts": ["Some of these results are doubtful; see the notes after them."], "reacting_bonds": {"site_and_mechanism": "Ga goes to a terminal F of the same Zr atom", "bonds_to_form": ["Cl139–Zr17", "Ga136–F112"], "bonds_to_break": ["Ga136–Cl139"], "bonds_free_to_break_or_stay": ["F112–Zr17"]}, "outcome": "One saddle was found on the path. The step's largest rise is from the adsorbed complex to the products apart.", "values": [{"quantity": "barrier", "definition": "The energy of the saddle less that of the adsorbed complex. The path itself starts 0.35 eV above the latter, and no barrier between those two was calculated.", "eV": {"r²SCAN+rVV10": 0.62, "HSE06-D3(BJ)": 0.72, "rev-vdW-DF2": 0.65, "RPBE": 0.46, "ωB97M-V": 0.66}, "agreement": "The slab's 4 methods with dispersion span 0.10 eV, or 16% of r²SCAN+rVV10's value.", "zero_point_term_to_add_eV": {"r²SCAN+rVV10": 0.0}}, {"quantity": "saddle's energy from the gas", "definition": "The energy of the saddle less that of the reactants apart. It's negative where the saddle lies below the gas's level.", "eV": {"r²SCAN+rVV10": -0.56, "HSE06-D3(BJ)": -0.41, "rev-vdW-DF2": -0.14, "RPBE": 0.87, "ωB97M-V": -0.49}, "agreement": "The slab's 4 methods with dispersion agree on the sign, and span 0.42 eV, or 75% of r²SCAN+rVV10's value. RPBE, without dispersion, has the opposite sign to r²SCAN+rVV10.", "zero_point_term_to_add_eV": {"r²SCAN+rVV10": 0.04}}, {"quantity": "reverse barrier", "definition": "The energy of the saddle less that of the path's end.", "eV": {"r²SCAN+rVV10": 0.1, "HSE06-D3(BJ)": 0.11, "rev-vdW-DF2": 0.11, "RPBE": 0.23, "ωB97M-V": 0.11}, "agreement": "The slab's 4 methods with dispersion span 0.01 eV.", "zero_point_term_to_add_eV": {"r²SCAN+rVV10": 0.0}}, {"quantity": "largest rise", "definition": "Each method's own largest rise from one state to a later one, between the reactants and the products, among the states that it calculated. In r²SCAN+rVV10 it's from the adsorbed complex to the products apart.", "eV": {"r²SCAN+rVV10": 1.8, "HSE06-D3(BJ)": 1.75, "rev-vdW-DF2": 1.42, "RPBE": 0.87, "ωB97M-V": 1.82}, "agreement": "The slab's 4 methods with dispersion span 0.40 eV, or 22% of r²SCAN+rVV10's value.", "zero_point_term_to_add_eV": {"r²SCAN+rVV10": -0.03}}, {"quantity": "adsorption energy", "definition": "The energy of the adsorbed complex less that of the reactants apart. It's negative where the gas binds. That state is a chemically bound adduct, with Ga136–F120 formed. Only places near the reacting sites were searched.", "eV": {"r²SCAN+rVV10": -1.18, "HSE06-D3(BJ)": -1.13, "rev-vdW-DF2": -0.79, "RPBE": 0.41, "ωB97M-V": -1.16}, "agreement": "The slab's 4 methods with dispersion agree on the sign, and span 0.39 eV, or 33% of r²SCAN+rVV10's value. RPBE, without dispersion, has the opposite sign to r²SCAN+rVV10.", "zero_point_term_to_add_eV": {"r²SCAN+rVV10": 0.03}}, {"quantity": "reaction energy", "definition": "The energy of the products apart less that of the reactants apart. It's negative where the step releases energy. The surface after was relaxed from this path's end, and may not be in its lowest form.", "eV": {"r²SCAN+rVV10": 0.62, "HSE06-D3(BJ)": 0.62, "rev-vdW-DF2": 0.63, "RPBE": 0.68, "ωB97M-V": 0.66}, "agreement": "The slab's 4 methods with dispersion agree on the sign, and span 0.04 eV, or 6% of r²SCAN+rVV10's value. RPBE, without dispersion, has the same sign as r²SCAN+rVV10.", "zero_point_term_to_add_eV": {"r²SCAN+rVV10": 0.0}}, {"quantity": "reaction energy before anything leaves", "definition": "The energy of the path's end less that of the reactants apart.", "eV": {"r²SCAN+rVV10": -0.67, "HSE06-D3(BJ)": -0.52, "rev-vdW-DF2": -0.25, "RPBE": 0.64, "ωB97M-V": -0.61}, "agreement": "The slab's 4 methods with dispersion agree on the sign, and span 0.42 eV, or 63% of r²SCAN+rVV10's value. RPBE, without dispersion, has the opposite sign to r²SCAN+rVV10.", "zero_point_term_to_add_eV": {"r²SCAN+rVV10": 0.04}}, {"quantity": "desorption energy of what leaves", "definition": "The energy of the products apart less that of the path's end. It includes the surface's relaxation afterwards, and no barrier to it was searched for.", "eV": {"r²SCAN+rVV10": 1.29, "HSE06-D3(BJ)": 1.14, "rev-vdW-DF2": 0.88, "RPBE": 0.04, "ωB97M-V": 1.27}, "agreement": "The slab's 4 methods with dispersion agree on the sign, and span 0.41 eV, or 32% of r²SCAN+rVV10's value. RPBE, without dispersion, has the same sign as r²SCAN+rVV10.", "zero_point_term_to_add_eV": {"r²SCAN+rVV10": -0.04}}], "rate_constants": {"about": "log₁₀ of rates in s⁻¹ over one saddle at one site, by harmonic transition-state theory. Each takes its method's energies, and r²SCAN+rVV10's quantum vibrations of the atoms that the zero-point terms cover, with those under 50 cm⁻¹ raised to that. The spread is that of the methods with dispersion. It isn't the whole error, since tunnelling, other paths, anharmonic motion and the other atoms' entropy are left out. None is given where a barrier is too low for the theory, or from a molecule that the method binds by under 3kT. They haven't been checked against measurements, and aren't rates of growth or etching.", "tables": [{"of": "From the gas over the saddle. It's for a free site and an ideal gas at 1 Torr, and holds while adsorbed molecules mostly desorb again. None is given where they would mostly fill the site. The products lie above this saddle, so the whole step can be far slower.", "rates": [{"celsius": 150, "log10_per_second": {"r²SCAN+rVV10": null, "HSE06-D3(BJ)": null, "rev-vdW-DF2": 0.5, "RPBE": -11.5, "ωB97M-V": null}}, {"celsius": 250, "log10_per_second": {"r²SCAN+rVV10": 4.4, "HSE06-D3(BJ)": 3.0, "rev-vdW-DF2": 0.3, "RPBE": -9.4, "ωB97M-V": 3.8}, "spread_in_decades": 4.1}, {"celsius": 350, "log10_per_second": {"r²SCAN+rVV10": 3.7, "HSE06-D3(BJ)": 2.5, "rev-vdW-DF2": 0.3, "RPBE": -7.9, "ωB97M-V": 3.2}, "spread_in_decades": 3.4}]}, {"of": "From the adsorbed complex over the saddle. The molecule can desorb instead, so this doesn't rank gases by how readily they react. The products lie above this saddle, so the whole step can be far slower.", "rates": [{"celsius": 150, "log10_per_second": {"r²SCAN+rVV10": 4.7, "HSE06-D3(BJ)": 3.5, "rev-vdW-DF2": 4.3, "RPBE": null, "ωB97M-V": 4.2}, "spread_in_decades": 1.2}, {"celsius": 250, "log10_per_second": {"r²SCAN+rVV10": 6.1, "HSE06-D3(BJ)": 5.2, "rev-vdW-DF2": 5.8, "RPBE": null, "ωB97M-V": 5.7}, "spread_in_decades": 0.9}, {"celsius": 350, "log10_per_second": {"r²SCAN+rVV10": 7.1, "HSE06-D3(BJ)": 6.3, "rev-vdW-DF2": 6.8, "RPBE": null, "ωB97M-V": 6.7}, "spread_in_decades": 0.8}]}, {"of": "Backwards from the path's end over the saddle. The molecule can desorb instead, so this doesn't rank gases by how readily they react.", "rates": [{"celsius": 150, "log10_per_second": {"r²SCAN+rVV10": 11.0, "HSE06-D3(BJ)": 10.9, "rev-vdW-DF2": 10.9, "RPBE": null, "ωB97M-V": 10.9}, "spread_in_decades": 0.1}, {"celsius": 250, "log10_per_second": {"r²SCAN+rVV10": 11.3, "HSE06-D3(BJ)": 11.2, "rev-vdW-DF2": 11.2, "RPBE": null, "ωB97M-V": 11.2}, "spread_in_decades": 0.1}, {"celsius": 350, "log10_per_second": {"r²SCAN+rVV10": 11.4, "HSE06-D3(BJ)": 11.4, "rev-vdW-DF2": 11.3, "RPBE": null, "ωB97M-V": 11.4}, "spread_in_decades": 0.1}]}]}, "notes": ["The potential also found a route to the products apart with no saddle, whose top it puts at +0.6 eV, so the gas may be able to leave without crossing this one.", "The bond Ga136–F112 is already made at the path's start, so the reagent is chemically bound there, and any barrier to that bond's forming is unknown."], "states": {"about": "All of these are r²SCAN+rVV10's, unless a key names another method. An atom's number is its place in the cell, and a bonded neighbour is any atom within about 1.3 times the sum of the covalent radii, which at a saddle can be a mere contact. Energies count from the surface before the step, with any arriving gas far away. An imaginary wavenumber is from DFT's curvature along a direction that the optimiser's model gave, so its size is a lower limit. A slab's gap and edges are those of the whole thin slab at its k-points, surface states and underside included, so they aren't the material's own. Where a molecule has no bound empty level, its LUMO is a state of its box. The dipole is the whole cell's, and is positive where its positive end is on top.", "in_order": [{"state": "the surface before the step", "is": "a minimum", "lengths_Å": {"F112–Zr17": 1.88}, "bonded_neighbours_Å": {"Zr17": "F112 1.88, F49 1.99, F70 2.06, F61 2.09, F73 2.10, F77 2.11", "F112": "Zr17 1.88"}, "bader_charges_e": {"Zr17": 2.89, "F112": -0.66}, "gap_eV": {"r²SCAN+rVV10": 5.53, "HSE06-D3(BJ)": 7.03}, "band_edges_from_the_vacuum_eV": {"r²SCAN+rVV10": {"highest_filled": -10.1, "lowest_empty": -4.57}, "HSE06-D3(BJ)": {"highest_filled": -11.23, "lowest_empty": -4.21}}, "dipole_e_Å": 0.5}, {"state": "the arriving gas", "is": "a molecule of GaCl₃", "lengths_Å": {"Ga136–Cl139": 2.1}, "bonded_neighbours_Å": {"Ga136": "Cl139 2.10, Cl138 2.10, Cl137 2.10", "Cl139": "Ga136 2.10"}, "bader_charges_e": {"Ga136": 1.61, "Cl139": -0.54}, "homo_lumo_gap_eV": {"r²SCAN+rVV10": 5.66, "HSE06-D3(BJ)": 6.6}}, {"state": "the adsorbed complex", "is": "a minimum off the path, the lowest that was found with the gas whole, which may lie at another site", "energy_eV": -1.18, "lengths_Å": {"Ga136–Cl139": 2.12, "Ga136–F120": 1.92, "Cl137–Zr5": 2.77}, "bonded_neighbours_Å": {"Zr5": "F118 1.87, F99 2.05, F106 2.06, F40 2.08, F42 2.33, F98 2.35, F49 2.38, Cl137 2.77", "F120": "Ga136 1.92, Zr20 2.09", "Ga136": "F120 1.92, Cl138 2.12, Cl139 2.12, Cl137 2.21", "Cl137": "Ga136 2.21, Zr5 2.77", "Cl139": "Ga136 2.12"}, "bader_charges_e": {"Zr5": 2.88, "F120": -0.75, "Ga136": 1.75, "Cl137": -0.57, "Cl139": -0.56, "sum over the atoms from the gas": 0.06}, "gap_eV": {"r²SCAN+rVV10": 3.92, "HSE06-D3(BJ)": 4.96}, "dipole_e_Å": 0.36, "other_bonds_since_the_reactants": "Zr5–Cl137 and F120–Ga136 formed"}, {"state": "the path's start", "is": "a minimum", "energy_eV": -0.83, "lengths_Å": {"Cl139–Zr17": 2.72, "Ga136–F112": 1.94, "Ga136–Cl139": 2.24, "F112–Zr17": 2.07}}, {"state": "the saddle", "is": "a saddle", "energy_eV": -0.56, "lengths_Å": {"Cl139–Zr17": 2.44, "Ga136–F112": 1.87, "Ga136–Cl139": 2.93, "F112–Zr17": 2.15}, "angles_deg": {"Ga136–Cl139–Zr17": 79, "F112–Zr17–Cl139": 73, "Cl139–Ga136–F112": 65, "Zr17–F112–Ga136": 118}, "imaginary_wavenumber_per_cm": 61, "bonded_neighbours_Å": {"Zr17": "F49 1.94, F70 2.12, F77 2.13, F61 2.13, F112 2.15, F73 2.19, Cl139 2.44", "F112": "Ga136 1.87, Zr17 2.15", "Ga136": "F112 1.87, F110 2.01, Cl137 2.09, Cl138 2.13", "Cl139": "Zr17 2.44"}, "bader_charges_e": {"Zr17": 2.83, "F112": -0.74, "Ga136": 1.82, "Cl139": -0.62}, "gap_eV": {"r²SCAN+rVV10": 3.86, "HSE06-D3(BJ)": 4.9}, "dipole_e_Å": 0.42, "other_bonds_since_the_reactants": "F110–Ga136 formed"}, {"state": "the path's end", "is": "a minimum", "energy_eV": -0.67, "lengths_Å": {"Cl139–Zr17": 2.37, "Ga136–F112": 1.86, "Ga136–Cl139": 3.78, "F112–Zr17": 2.16}, "bonded_neighbours_Å": {"Zr17": "F49 2.04, F70 2.10, F77 2.13, F61 2.13, F112 2.16, F73 2.26, Cl139 2.37", "F112": "Ga136 1.86, Zr17 2.16", "Ga136": "F112 1.86, F110 1.92, Cl137 2.09, Cl138 2.11", "Cl139": "Zr17 2.37"}, "bader_charges_e": {"Zr17": 2.81, "F112": -0.75, "Ga136": 1.84, "Cl139": -0.58}, "gap_eV": {"r²SCAN+rVV10": 3.81, "HSE06-D3(BJ)": 4.86}, "dipole_e_Å": 0.54, "other_bonds_since_the_reactants": "F110–Ga136 formed"}, {"state": "the surface after the step", "is": "a minimum", "lengths_Å": {"Cl139–Zr17": 2.33}, "bonded_neighbours_Å": {"Zr17": "F49 1.99, F70 2.06, F61 2.09, F73 2.09, F77 2.11, Cl139 2.33", "Cl139": "Zr17 2.33"}, "bader_charges_e": {"Zr17": 2.8, "Cl139": -0.58}, "gap_eV": {"r²SCAN+rVV10": 4.6, "HSE06-D3(BJ)": 5.64}, "band_edges_from_the_vacuum_eV": {"r²SCAN+rVV10": {"highest_filled": -9.16, "lowest_empty": -4.56}, "HSE06-D3(BJ)": {"highest_filled": -9.83, "lowest_empty": -4.19}}, "dipole_e_Å": 0.51}, {"state": "the leaving gas", "is": "a molecule of GaCl₂F", "lengths_Å": {"Ga136–F112": 1.73}, "bonded_neighbours_Å": {"F112": "Ga136 1.73", "Ga136": "F112 1.73, Cl138 2.09, Cl137 2.09"}, "bader_charges_e": {"F112": -0.7, "Ga136": 1.76}, "homo_lumo_gap_eV": {"r²SCAN+rVV10": 5.87, "HSE06-D3(BJ)": 6.82}}]}, "structures": {"about": "Positions in Å of the reacting groups and the atoms that hold them, with the vacuum along +z. The minima and saddles are r²SCAN+rVV10's. The slab is periodic in its plane, so two bonded atoms may be printed a cell apart.", "the path's start": "Zr17 1.14 2.70 14.81; F49 -0.54 1.65 14.72; F61 -0.12 4.34 14.42; F70 2.51 1.20 14.41; F73 2.76 3.96 14.33; F77 0.90 2.72 12.76; F110 3.51 5.93 15.81; F112 1.33 3.90 16.48; Ga136 2.22 3.00 17.95; Cl137 1.42 3.71 19.75; Cl138 4.27 3.03 17.41; Cl139 1.28 1.18 17.06", "the saddle": "Zr17 1.17 2.77 14.88; F49 -0.43 1.67 14.83; F61 -0.20 4.32 14.37; F70 2.50 1.20 14.36; F73 2.89 4.01 14.30; F77 0.91 2.73 12.76; F110 3.37 6.04 15.87; F112 1.37 4.46 16.19; Ga136 2.93 4.59 17.20; Cl137 2.42 5.47 19.02; Cl138 4.78 3.61 16.77; Cl139 1.76 1.91 17.08", "the path's end": "Zr17 1.08 2.67 14.90; F49 -0.66 1.64 14.63; F61 -0.19 4.32 14.43; F70 2.52 1.23 14.40; F73 2.81 4.01 14.36; F77 0.86 2.68 12.79; F110 3.39 6.01 15.88; F112 1.36 4.24 16.37; Ga136 2.87 4.80 17.29; Cl137 2.28 5.95 18.93; Cl138 4.40 3.36 17.13; Cl139 1.10 1.47 16.94"}, "notes_on_the_results": {"doubts": ["In the adsorbed complex, from which the barrier counts, the gas is bonded to Zr5 and F120 and not to the reacting site. In r²SCAN+rVV10 0.35 eV of that value is its move from there to the path's start."]}, "run_times": ["search for a molecule's low forms with the learned potential OrbMol-v2, 2 runs (4 atoms): 10 to 20 s each on 8 vCPUs (AMD EPYC, Intel Xeon).", "search for the step's paths with the learned potential PET-MAD and D3(BJ) (139 atoms): 10,274 s on 16 vCPUs (AMD EPYC).", "r²SCAN+rVV10 relaxation, with the learned potential PET-MAD choosing the steps, 11 runs (135 to 139 atoms): 48 to 493 s each on 16 vCPUs (AMD EPYC, AMD EPYC 9755, Intel Xeon Platinum 8488C).", "r²SCAN+rVV10 single point, with a search for lower electronic states, 14 runs (135 to 139 atoms): 111 to 389 s each on 16 vCPUs (AMD EPYC, Intel Xeon, Intel Xeon 6975P-C, Intel Xeon Platinum 8488C).", "r²SCAN+rVV10 relaxation of a molecule in the DFT code, with the learned potential PET-MAD choosing the steps, 3 runs (4 atoms): 35 to 43 s each on 8 vCPUs (AMD EPYC, Intel Xeon).", "r²SCAN+rVV10 single point of a molecule in the DFT code, with a search for lower electronic states, 5 runs (4 atoms): 22 to 58 s each on 8 vCPUs (AMD EPYC, Intel Xeon).", "r²SCAN+rVV10 search for saddles and their ends in the DFT code, with the learned potential PET-MAD choosing the steps (139 atoms): 9,531 s on 16 vCPUs (Intel Xeon 6975P-C).", "rev-vdW-DF2 single point of a molecule in the DFT code, with a search for lower electronic states, 4 runs (4 atoms): 19 to 26 s each on 8 vCPUs (AMD EPYC, Intel Xeon).", "RPBE single point of a molecule in the DFT code, with a search for lower electronic states, 4 runs (4 atoms): 12 to 14 s each on 8 vCPUs (AMD EPYC, Intel Xeon).", "HSE06-D3(BJ) single point of a molecule in the DFT code, with a search for lower electronic states, 4 runs (4 atoms): 26 to 34 s each on 8 vCPUs (AMD EPYC).", "ωB97M-V single point of a molecule in the DFT code, with a search for lower electronic states, 4 runs (4 atoms): 47 to 69 s each on 8 vCPUs (AMD EPYC, Intel Xeon).", "rev-vdW-DF2 single point, with a search for lower electronic states, 3 runs (135 atoms): 48 to 82 s each on 16 vCPUs (AMD EPYC, Intel Xeon).", "RPBE single point, with a search for lower electronic states, 3 runs (135 atoms): 36 to 67 s each on 16 vCPUs (AMD EPYC).", "HSE06-D3(BJ) single point, with a search for lower electronic states, 2 runs (135 atoms): 727 to 883 s each on 16 vCPUs (Intel Xeon).", "ωB97M-V single point, with a search for lower electronic states, 2 runs (135 atoms): 2,100 to 4,753 s each on 16 vCPUs (AMD EPYC, Intel Xeon).", "rev-vdW-DF2 single points on 4 structures in the DFT code, with a search for lower electronic states (139 atoms): 281 s on 16 vCPUs (AMD EPYC).", "RPBE single points on 4 structures in the DFT code, with a search for lower electronic states (139 atoms): 280 s on 16 vCPUs (AMD EPYC).", "HSE06-D3(BJ) single points on 4 structures in the DFT code, with a search for lower electronic states (139 atoms): 98 s on one H100.", "ωB97M-V single points on 4 structures in the DFT code, with a search for lower electronic states (139 atoms): 244 s on one H100.", "r²SCAN+rVV10 force constants by finite differences in the DFT code, 5 runs (135 to 139 atoms): 892 to 2,025 s each on 16 vCPUs (AMD EPYC, Intel Xeon, Intel Xeon 6975P-C).", "r²SCAN+rVV10 force constants by finite differences in the DFT code, 2 runs (4 atoms): 115 to 155 s each on 8 vCPUs (AMD EPYC, Intel Xeon).", "search for bound states with the learned potential PET-MAD and D3(BJ) (139 atoms): 338 s on 16 vCPUs (AMD EPYC).", "HSE06-D3(BJ) single point, with a search for lower electronic states (135 atoms): 21 s on one H200.", "ωB97M-V single point, with a search for lower electronic states (135 atoms): 58 s on one H100.", "search for low forms with the learned potential PET-MAD and D3(BJ) (135 atoms): 1,232 s on 16 vCPUs (Intel Xeon).", "r²SCAN+rVV10 relaxation of a molecule in the DFT code, with the learned potential OrbMol-v2 choosing the steps, 2 runs (4 atoms): 14 to 19 s each on 16 vCPUs (AMD EPYC)."]}